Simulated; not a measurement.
{"formula": "In2TeSe", "space_group": "I4_1/amd", "property": "electric field gradients and quadrupole couplings", "method": {"name": "r²SCAN+rVV10", "program": "dft", "known_error": "In our tests on 74 crystals, 83 quadrupole couplings of various elements lay typically 10% from the measured ones, and within 25% four times in five, though small ones can be far off."}, "notes": ["The gradients are for atoms at rest. Vzz is the tensor's principal value of largest size. A coupling is the size of eQVzz/h, for the isotope's tabulated quadrupole moment Q (Stone, IAEA, INDC(NDS)-0833, 2021).", "Spin–orbit coupling is left out, which can move the gradients at and beside In and Te. In our tests it moved some heavy elements' by next to nothing, and Bi's in Bi₂Se₃ by over half."], "caution": "Some of these results are doubtful; see the notes after them.", "values": {"sites": {"In": {"Vzz_1e21_V_per_m2": 5.5, "asymmetry": 0.52, "Vzz_axis": "at right angles to c (towards a neighbouring Se)", "isotope": "115In", "quadrupole_coupling_size_MHz": 103, "highest_NQR_line_MHz": 16.7}, "Te": {"Vzz_1e21_V_per_m2": -6.65, "asymmetry": 0.0}, "Se": {"Vzz_1e21_V_per_m2": 7.91, "asymmetry": 0.0}}}, "structure": {"origin_choice": 2, "cell": {"a": 6.04, "c": 11.969}, "sites": [["In", "8e", 0, 0.25, 0.1353], ["Te", "4a", 0, 0.75, 0.125], ["Se", "4b", 0, 0.25, 0.375]], "relaxed_in": "r²SCAN+rVV10", "starting_structure": "a calculated one from the Alexandria database"}, "ground_state": {"method": "r²SCAN+rVV10", "program": "dft", "energy_above_hull_meV_per_atom": 85, "magnetic_order": "none"}, "notes_on_the_results": {"notes": ["By Löwdin's projections, In's p orbital along the axis of Vzz holds 0.45 electrons, and the two across it 0.52 each on average. These counts move charge from anions to cations, so they compare only between sites with like neighbours, and to about 0.03 electron. In our tests an imbalance of under 0.2 electron followed the gradient poorly.", "At Te and Se, a coarser mesh of k-points may change the gradient by up to a quarter, or by 0.04 × 10²¹ V/m² where it is small.", "The remaining notes are on the crystal's structure and ground state.", "The crystal's relaxation began in space group Fddd with 8 atoms in the primitive cell, and ended within 0.03 Å of the higher symmetry of space group I4_1/amd."]}, "run_times": {"this_property": ["r²SCAN+rVV10 single point with electric field gradients, 2 runs (8 atoms): 11 s (864 k-points) and 18 s (2,025 k-points) on 16 vCPUs (AMD EPYC).", "r²SCAN+rVV10 single point (8 atoms, 432 k-points): 18 s on 4 vCPUs (AMD EPYC).", "Together these used 8.9 vCPU-minutes."]}}